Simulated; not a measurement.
{"formula": "FeCoGaSi", "space_group": "F-43m", "property": "Bader charges", "method": {"name": "r²SCAN, with Bader's analysis of the density", "program": "our DFT code", "known_error": "In our tests on over 100 crystals, our DFT code's and VASP's mean charges of an element differed by 0.01 e in the median, and by about 0.3 e at most, in perchlorates, where our DFT code's match a calculation with all the electrons."}, "notes": ["A Bader charge is not an oxidation state: in a salt it's usually smaller, and in an alloy it also counts how the atoms share the space.", "Our own script averages the atoms' charges, and gives any maximum of the density on a bond between two like atoms of a non-metal or metalloid to those atoms.", "Electrons between the atoms, as in an electride, count as an atom's unless the density has a maximum there.", "The remaining notes are on the crystal's structure and ground state.", "r²SCAN puts the magnetic metals Cr, Fe and Co too low in energy beside many of their compounds, so one that has been made can seem unstable, most of all where that element is among its competing phases.", "r²SCAN can give a metal moments that are too large, or that the real one lacks, and can choose the wrong order."], "caution": "The crystal's structure or ground state is in some doubt; see the notes after the results.", "structure": {"cell": {"a": 5.605}, "sites": [["Fe", "4a", 0, 0, 0], ["Co", "4b", 0.5, 0.5, 0.5], ["Ga", "4c", 0.25, 0.25, 0.25], ["Si", "4d", 0.75, 0.75, 0.75]], "relaxed_in": "r²SCAN", "starting_structure": "a calculated one from the Alexandria database"}, "values": {"mean_charges_e": {"Fe": -0.24, "Co": -0.44, "Ga": 0.46, "Si": 0.21}, "mean_basin_volumes_Å3": {"Fe": 11.0, "Co": 11.3, "Ga": 10.2, "Si": 11.4}}, "ground_state": {"method": "r²SCAN", "program": "our DFT code", "energy_above_hull_meV_per_atom": 139, "magnetic_order": "antiferromagnetic"}, "notes_on_the_results": {"notes": ["The remaining notes are on the crystal's structure and ground state.", "In its magnetic order, a distortion strains the crystal by up to 1.6%, which is averaged out in the structure that is given."]}, "run_times": {"this_property": ["Our DFT code, r²SCAN single point with Bader charges (8 atoms, 972 k-points, spin-polarised): 2.4 min on 4 vCPUs (Intel Xeon)."]}}